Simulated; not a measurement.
{"formula": "Sr2OsO5(OH)", "space_group": "P1", "property": "relaxed structure and formation energy", "method": {"name": "r²SCAN", "program": "dft", "known_error": "On oxides and halides in our tests, it missed measured formation enthalpies by 0.07 eV per atom and volumes by 1% on average. Its competing phases and elements may have used any of our builds. Put on one zero, their energies agreed within 0.13 meV per atom in nine of ten, but about one magnetic run in fifty ended in another state."}, "notes": ["The values with spin–orbit coupling rest on a further run, with no atom moved and the spins started along c. All the others leave it out.", "The hull is built from a list of measured and predicted phases of these elements, in the same method. Most of those were relaxed by a learned potential and then loosely by DFT, which in a few left the potential's cell as it was.", "In our tests the cohesive energies of 22 transition metals missed by 0.4 eV per atom on average, and a compound carries its elements' errors in proportion.", "A label such as Sr1 counts that element's sites, in the structure's order.", "The formation energy is relative to fcc Sr (ferromagnetic in r²SCAN, unlike the real metal; the moments lower that metal by about 8 meV per Sr atom), hcp Os, O₂ molecules and H₂ molecules.", "Our list of phases has no other structure of this formula, so none was compared.", "Its gap is called direct or indirect in the zone of the magnetic cell, which is twice as large as the crystal's primitive cell and folds its bands.", "The magnetic orders were compared without spin–orbit coupling, which is strong on Os, and can change which is lowest.", "r²SCAN can choose the wrong magnetic order, or give one to a crystal that really has none."], "caution": "Some of these results are doubtful; see the notes after them.", "values": {"formation_energy_eV_per_atom": -2.018, "energy_above_hull_meV_per_atom": 0, "cohesive_energy_eV_per_atom": 5.13, "band_gap_eV": 0.41, "gap_is_direct": false, "least_direct_gap_eV": 0.43, "density_g_per_cm3": 5.79, "volume_Å3_per_atom": 13.27, "magnetic_order": "antiferromagnetic", "kind_of_order_is_decided_in_this_method": true, "net_moment_μB_per_formula_unit": 0.0, "formation_energy_with_spin_orbit_eV_per_atom": -2.02, "band_gap_with_spin_orbit_eV": 0.42, "dimensions_of_bonding": 3, "is_polar": true, "nearest_neighbours_Å": {"O–H": 0.97, "Os–O": 1.79, "Sr–O": 2.45}, "neighbours": {"Sr1": "9 O (7 at 2.50 to 2.70 and 2 at 3.10 Å) [2 more O at 3.48 to 3.49 Å]", "Sr2": "8 O at 2.45 to 3.08 Å [1 more O at 3.23 Å]", "Os": "6 O (5 at 1.79 to 1.92 and 1 at 2.19 Å) [OsO₆ octahedron, uneven bonds, angles 76 to 104°]", "O1": "1 H at 0.97 Å, 1 Os at 2.19 Å and 3 Sr (1 at 2.45, 1 at 2.62 and 1 at 3.10 Å)", "O2": "1 Os at 1.82 Å and 3 Sr (1 at 2.53, 1 at 2.64 and 1 at 3.08 Å)", "O3 and O5": "1 Os at 1.89 to 1.92 Å and 3 Sr at 2.50 to 2.70 Å", "O4 and O6": "1 Os at 1.79 to 1.81 Å and 2 Sr at 2.52 to 2.81 Å", "H": "1 O at 0.97 Å, facing 1 O at 1.94 Å (O–H···O 156°)"}, "shortest_distances_of_other_pairs_Å": {"Sr–Os": 3.4, "Sr–Sr": 3.83}, "lowest_mixture_of_other_formulas": [{"formula": "Sr2OsO6", "space_group": "P-3", "share_of_atoms": 0.45, "formation_energy_eV_per_atom": -2.091, "structure_is_by_analogy": true}, {"formula": "Sr7Os4O19", "space_group": "C2/m", "share_of_atoms": 0.375, "formation_energy_eV_per_atom": -2.215, "structure_is_from": "OQMD"}, {"formula": "Sr(OH)2·8H2O", "space_group": "P4/ncc", "share_of_atoms": 0.104, "formation_energy_eV_per_atom": -1.22, "structure_is_from": "the Materials Project"}, {"formula": "Sr(OH)2·H2O", "space_group": "Pmc2_1", "share_of_atoms": 0.071, "formation_energy_eV_per_atom": -1.638, "structure_is_from": "the Materials Project"}], "energy_above_that_mixture_meV_per_atom": -3}, "structure": {"cell": {"a": 5.177, "b": 5.652, "c": 5.976, "alpha": 95.21, "beta": 116.13, "gamma": 115.63}, "sites": [["Sr", "1a", 0, 0, 0], ["Sr", "1a", 0.0096, 0.5623, 0.4792], ["Os", "1a", 0.5145, 0.2772, 0.7435], ["O", "1a", 0.0338, 0.5642, 0.0799], ["O", "1a", 0.0856, 0.0508, 0.4569], ["O", "1a", 0.451, 0.9866, 0.8947], ["O", "1a", 0.4656, 0.4467, 0.981], ["O", "1a", 0.5736, 0.5652, 0.5981], ["O", "1a", 0.7354, 0.181, 0.6321], ["H", "1a", 0.2128, 0.579, 0.0555]], "relaxed_in": "r²SCAN", "before_relaxation": {"source": "a calculated one from the Alexandria database", "space_group": "P1", "cell": {"a": 5.216, "b": 5.761, "c": 6.045, "alpha": 94.68, "beta": 115.51, "gamma": 115.53}, "sites": [["Sr", "1a", 0, 0, 0], ["Sr", "1a", 0.0219, 0.5795, 0.4871], ["Os", "1a", 0.5238, 0.2849, 0.7502], ["O", "1a", 0.0332, 0.5656, 0.0836], ["O", "1a", 0.1053, 0.0638, 0.4611], ["O", "1a", 0.455, 0.9875, 0.8926], ["O", "1a", 0.4629, 0.4402, 0.9874], ["O", "1a", 0.5852, 0.5788, 0.6123], ["O", "1a", 0.7565, 0.1999, 0.641], ["H", "1a", 0.2084, 0.5726, 0.0558]]}}, "notes_on_the_results": {"notes": ["DFT reaches this structure both by itself and after a learned potential has taken the relaxation's first steps. No distortion of lower symmetry was looked for, except any that an order of spins or orbitals brings, so the crystal may be unstable against one.", "Through its 9 O, Sr1 shares faces with 1 Sr and 2 Os, edges with 3 Sr and 1 Os, and corners with 8 Sr and 1 Os. Through its 8 O, Sr2 shares a face with 1 Sr, edges with 3 Sr and 4 Os, and corners with 6 Sr. Through its 6 O, Os shares faces with 2 Sr, edges with 5 Sr, and a corner with 1 Sr.", "The relaxed crystal is itself among the listed phases, one from Alexandria.", "Without a U, the gap in r²SCAN of a compound with moments on an open d shell can be several times too narrow."]}, "run_times": {"relaxation_and_ground_state": ["The learned potential PET-MAD, first guess at the structure, which DFT may not use (10 atoms): 11 s on 4 vCPUs (AMD EPYC).", "r²SCAN single point, 3 runs (10 atoms): from 16 s (150 k-points, light settings) to 33 s (80 k-points, spin-polarised) on 4 vCPUs (Intel Xeon), summing to 79 s.", "r²SCAN single point, 18 runs (spin-polarised): from 6 s (10 atoms, 144 k-points, light settings) to 26 s (10 atoms, 384 k-points) on 16 vCPUs, summing to 3.6 min.", "r²SCAN relaxation, 2 runs (10 atoms, spin-polarised): 10 s (80 k-points, 8 steps) and 42 s (7×7×7 k-mesh, 9 steps) on 16 vCPUs (AMD EPYC).", "r²SCAN single point with band energies, 3 runs (20 atoms, spin-polarised): from 11 s (60 k-points, bands at 14 k-points) to 61 s (168 k-points, bands at 275 k-points) on 16 vCPUs, summing to 2.1 min.", "r²SCAN+SOC single point with band energies (20 atoms, 60 k-points, bands at 14 k-points): 30 s on 16 vCPUs (AMD EPYC).", "Together these used 2.0 vCPU-hours."]}}